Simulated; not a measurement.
{"formula": "CrTa3S6", "space_group": "P6_322", "property": "magnetic ground state among collinear orders", "method": {"name": "r²SCAN", "program": "dft", "known_error": "On metals of V to Ni other than oxides and halides in our tests, it told rightly whether a magnet has a net moment or is an antiferromagnet in 82 of 96, made strong magnets' net moments 14% too large on average, and gave moments to 13 of 22 that have no magnetic order. Its competing phases and elements may have used any of our builds. Put on one zero, their energies agreed within 0.13 meV per atom in nine of ten, but about one magnetic run in fifty ended in another state."}, "notes": ["The moments are spins alone, and a site's is that within a sphere whose radius is about 0.4 of its atom's shortest bond.", "A label such as Ta2 counts that element's sites, in the structure's order.", "The values with spin–orbit coupling rest on a further run, with no atom moved and the spins started along c. All the others leave it out.", "The polarisation is averaged over about 0.1 eV.", "Moments that are too large can reverse the polarisation's sign, as they do in iron.", "In our tests r²SCAN made most magnetic metals' net moments too large, a few by over half. A weak moment can be several times too large, and even a large one may not be real.", "Without a U, r²SCAN can turn an insulating sulfide or selenide with moments into a metal, as r²SCAN did GaV₄S₈ in our tests, though most such metals had no gap in HSE06 either."], "caution": "Some of these results are doubtful; see the notes after them.", "values": {"magnetic_order": "ferromagnetic", "kind_of_order_is_decided_in_this_method": true, "net_moment_μB_per_formula_unit": 3.04, "magnetisation_T": 0.2, "site_moments_μB": {"Cr": 2.89, "Ta2": -0.05}, "spin_polarisation_at_fermi_level_percent": 87, "with_spin_orbit": {"sizes_of_spin_moments_μB": {"Cr": 2.9}, "net_spin_moment_μB_per_formula_unit": 3.05}, "without_it_on_the_same_k_points": {"sizes_of_spin_moments_μB": {"Cr": 2.89}, "net_spin_moment_μB_per_formula_unit": 3.04}, "list_of_orders": [{"order": "parallel spins", "energy_meV_per_magnetic_atom": 0}, {"order": "spins opposed in none of the Cr–Cr pairs at 5.75 Å and half at 6.97 Å", "energy_meV_per_magnetic_atom": 22}, {"order": "spins opposed in 2/3 of the Cr–Cr pairs at 5.75 Å and 1/3 at 6.97 Å", "energy_meV_per_magnetic_atom": 30}, {"order": "spins opposed in 2/3 of the Cr–Cr pairs at 5.75 Å and half at 6.97 Å", "energy_meV_per_magnetic_atom": 32}]}, "measured": ["Measured: saturation moment per atom 0.282 μB (single crystal, 2 K, M(H) magnetometry).", "Measured: saturation moment per atom 0.273 μB (2 K, M(H) magnetometry)."], "structure": {"cell": {"a": 5.752, "c": 12.262}, "sites": [["Cr", "2c", "1/3", "2/3", 0.25], ["Ta", "2a", 0, 0, 0], ["Ta", "4f", "1/3", "2/3", 0.5032], ["S", "12i", 0.0017, 0.3334, 0.1282]], "relaxed_in": "r²SCAN", "starting_structure": "a calculated one from the Materials Project"}, "ground_state": {"method": "r²SCAN", "program": "dft", "energy_above_hull_meV_per_atom": 0}, "notes_on_the_results": {"notes": ["By their coarse meshes of k-points, the list's energies can be several meV off.", "This is the lowest state found from seven collinear starts. The list's distances and energies, per Cr, are from rougher runs with fewer k-points, on the structure relaxed from parallel spins. With the two compared states relaxed and with the full k-points, the best other state lies 22 meV per Cr higher. The list leaves out further states, from +33 up."]}}